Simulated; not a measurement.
{"formula": "Ni7Rh", "space_group": "Fm-3m", "property": "optical response and colour of a metal", "method": {"name": "r²SCAN", "program": "dft", "known_error": "In our tests on 21 metals, its reflectance near 633 nm missed the measured one by 4 percentage points in the median, but by 19 to 28 in copper, TiN and AuAl₂, and in an earlier test by 38 in VN."}, "notes": ["The spectrum is that of independent particles, without local fields or spin–orbit coupling. The free electrons' damping isn't calculated, but taken as 0.1 eV. The transitions between bands are smeared by 0.1 eV, and their lifetimes, which would smooth peaks and dips, are left out.", "A reflectance is a flat surface's at normal incidence, and the colour is that of its mirror reflection in daylight. They and ε are means over polarisations. The film is free-standing and has that mean ε, and the sunlight is AM1.5G. The sphere is far smaller than the wavelength, and a value for a range is a mean over photon energy. The dip is the lowest clear local minimum from 390 to 750 nm, and its place is only rough.", "These are the figures of the magnetic order that is given, and can change much with that order. The plasma energy and colour can be far off if the moments are false.", "The lowest plasmon is taken as the first energy at which ε₁ rises through zero with an ε₂ under 2, or under 5 if that zero is sharp.", "The remaining notes are on the crystal's structure and ground state.", "r²SCAN can give a metal moments that are too large, or that the real one lacks, and can choose the wrong order."], "structure": {"cell": {"a": 7.075}, "sites": [["Ni", "4a", 0, 0, 0], ["Ni", "24d", 0, 0.25, 0.25], ["Rh", "4b", 0.5, 0.5, 0.5]], "relaxed_in": "r²SCAN", "starting_structure": "a calculated one from the Alexandria database"}, "values": {"unscreened_plasma_energy_of_free_electrons_eV": 6.2, "lowest_plasmon_eV": null, "interband_onset_eV": null, "reflectance_percent": {"450 nm": 73, "550 nm": 71, "633 nm": 69, "650 nm": 69}, "permittivity_at_633_nm": {"ε1": -14, "ε2": 27}, "dip_in_reflectance": {"wavelength_nm": 620, "reflectance_percent": 69}, "interband_ε2": {"0.5 eV": 65, "0.75 eV": 42, "1 eV": 38, "1.25 eV": 38, "1.5 eV": 33, "2 eV": 26, "3 eV": 10, "5 eV": 4.6}, "plasmonic_quality_−ε1/ε2_at_633_nm": 0.5, "colour_CIELAB": {"L*": 87, "a*": -1, "b*": -2, "C*": 2}, "sunlight_absorbed_by_an_opaque_piece_percent": 26, "daylight_through_a_10_nm_film_percent": 15, "absorption_of_a_small_sphere_in_water_um2_per_um3": {"400 to 700 nm": 11, "700 to 1350 nm": 3.3}, "mean_interband_ε2_from_800_to_2500_nm": 41}, "ground_state": {"method": "r²SCAN", "program": "dft", "energy_above_hull_meV_per_atom": 14, "magnetic_order": "ferromagnetic"}, "notes_on_the_results": {"notes": ["The mean ε₁ first rises through zero at 10.38 eV, but with an ε₂ of 2.1 that is too damped to count as a plasmon. With such a loss a zero counts only if its width is under a fifth of its energy, and this one's width is 6.56 eV. The mean ε has no plasmon up to 24 eV.", "Up to 8 eV, the mean ε₂ of the transitions between bands has a local peak of 6.1 at 6.2 eV. It is already over 1 at 0.3 eV, the lowest energy that is looked at, so no onset is given.", "The absorption of a small sphere of it in water has no strong, clear peak between 0.5 and 5 eV, but rises to 107 μm² per μm³ by 5 eV. The sphere's plasmon needs ε₁ near −3.5 and a small ε₂."]}, "run_times": {"this_property": ["r²SCAN single point with independent-particle optics (8 atoms, 1,024 k-points, 70 empty bands, spin-polarised): 11 min on 4 vCPUs (AMD EPYC)."]}}